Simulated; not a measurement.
{"formula": "Ca3In2Sn", "space_group": "Cmmm", "property": "orbital make-up of the electronic states", "method": {"name": "r²SCAN, with Löwdin's projections of the states", "program": "our DFT code", "known_error": "In our tests on 61 crystals, our DFT code and VASP agreed within 0.05 eV on a centre and 1 point on a share nine times in ten, but another choice of orbitals often changes a share by 10 to 60% of itself, and typically moves a centre by 0.1 eV, or by 0.3 for an early metal's d and 0.7 for a metal's p."}, "notes": ["Our DFT code projects the states on free atoms' orbitals, made orthogonal by Löwdin's method, and our own script averages over energy, so counts and shares are approximate.", "A shell's centre is the mean energy of the middle 80% of its filled states, over all its element's atoms, and its marks are the means around their 10% and 90% points. Its count includes its share of the bonds, so a formally empty shell has one too.", "Energies are from the Fermi level, and states are counted down to −17 eV. A shell may have gaps between its marks, so its centre is a mean and needn't be a level. Weight in a distant band can pull a mark far out, and the centre too.", "Densities of states are of both spins, and are converged to about 5%, except beside narrow peaks and in dips. Those at the Fermi level are averaged over about 0.1 eV, so beside a steep edge they take in its tail.", "The rest of the states lies in shells that aren't named, such as most elements' outer s, or in no orbital, as between the atoms. Most metals' empty p shells aren't projected on, so their neighbours' counts and shares take in part of that weight.", "The empty d shell of Ca is projected on for the shares, and not for the counts.", "The d shell of Ca is wide enough to take in part of the neighbours' states, so its weight at the Fermi level can be too high.", "These states are calculated without spin–orbit coupling, which would split In 5p and Sn 5p."], "structure": {"cell": {"a": 5.476, "b": 16.784, "c": 3.7}, "sites": [["Ca", "2a", 0, 0, 0], ["Ca", "4i", 0, 0.34, 0], ["In", "4j", 0, 0.1794, 0.5], ["Sn", "2c", 0.5, 0, 0.5]], "relaxed_in": "r²SCAN", "starting_structure": "a calculated one from the Alexandria database"}, "values": {"filled_shells": {"In 5s": {"electrons_per_atom": 1.6, "centre_eV": -5.38, "lower_mark_eV": -6.8, "upper_mark_eV": -2.4}, "In 5p": {"electrons_per_atom": 2.7, "centre_eV": -1.78, "lower_mark_eV": -4.8, "upper_mark_eV": -0.5}, "Sn 5s": {"electrons_per_atom": 1.7, "centre_eV": -7.19, "lower_mark_eV": -8.2, "upper_mark_eV": -4.2}, "Sn 5p": {"electrons_per_atom": 3.7, "centre_eV": -1.85, "lower_mark_eV": -3.6, "upper_mark_eV": -0.5}}, "states_at_the_fermi_level_per_eV_per_atom": 0.26, "mean_states_per_eV_per_atom_in_ranges_from_the_fermi_level": {"−1.5 to 0 eV": 0.5, "−0.3 to 0 eV": 0.31, "0 to 0.3 eV": 0.33, "0 to 1.5 eV": 0.5}, "shares_at_the_fermi_level_percent": {"In 5p": 35, "Ca 3d": 30, "Sn 5p": 21, "In 5s": 7, "Sn 5s": 2, "the rest": 5}, "states_at_the_fermi_level_per_eV_per_atom_of_its_element": {"Ca 3d": 0.16, "In 5s": 0.056, "In 5p": 0.28, "Sn 5s": 0.034, "Sn 5p": 0.34}}, "ground_state": {"method": "r²SCAN", "program": "our DFT code", "energy_above_hull_meV_per_atom": 64, "magnetic_order": "none"}, "notes_on_the_results": {"notes": ["Within 1.5 eV of the Fermi level the density of states, per eV and atom and averaged over about 0.1 eV, is highest (0.85) at the upper end of that range. Within 1.5 eV of the Fermi level it is lowest (0.26) at −0.05 eV."]}, "run_times": {"this_property": ["Our DFT code, r²SCAN single point with density of states, 2 runs (6 atoms, 490 k-points, 3,042-point k-mesh for the density of states): 21 to 22 s each on 16 vCPUs (AMD EPYC).", "Of these, the runs added for the analysis of the shells (methods run: r²SCAN) used 5.6 vCPU-minutes.", "Of these, the runs added for the analysis of the Fermi level (methods run: r²SCAN) used 5.9 vCPU-minutes.", "A calculation may also rest on runs that weren't added for it."]}}